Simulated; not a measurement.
{"formula": "YMg7Ag5", "space_group": "Imm2", "property": "relaxed structure and formation energy", "method": {"name": "r²SCAN", "program": "dft", "known_error": "On alloys and other crystals with few anions or none in our tests, it missed measured formation enthalpies by 0.05 eV per atom and volumes by 1.5% on average. Its competing phases and elements may have used any of our builds. Put on one zero, their energies agreed within 0.13 meV per atom in nine of ten, but about one magnetic run in fifty ended in another state."}, "notes": ["A learned potential took the relaxation's first steps, and DFT finished it. No distortion of lower symmetry was looked for, except any that an order of spins or orbitals brings, so the crystal may be unstable against one.", "The hull is built from a list of measured and predicted phases of these elements, in the same method. Most of those were relaxed by a learned potential and then loosely by DFT, which in a few left the potential's cell as it was.", "In our tests the cohesive energies of 22 transition metals missed by 0.4 eV per atom on average, and a compound carries its elements' errors in proportion.", "The states at the Fermi level are averaged over about 0.1 eV.", "A label such as Mg1 counts that element's sites, in the structure's order.", "The formation energy is relative to hcp Y (ferromagnetic in r²SCAN, unlike the real metal; the moments lower that metal by about 40 meV per Y atom), hcp Mg and fcc Ag.", "Our list of phases has no other structure of this formula, so none was compared."], "values": {"formation_energy_eV_per_atom": -0.168, "energy_above_hull_meV_per_atom": 36, "cohesive_energy_eV_per_atom": 2.51, "band_gap_eV": 0.0, "states_at_fermi_level_per_eV_per_atom": 0.48, "unenhanced_sommerfeld_coefficient_mJ_per_K2_per_mol_of_atoms": 1.13, "density_g_per_cm3": 5.05, "volume_Å3_per_atom": 20.2, "magnetic_order": "none", "dimensions_of_bonding": 3, "is_polar": true, "nearest_neighbours_Å": {"Ag–Ag": 2.77, "Mg–Ag": 2.79, "Y–Mg": 3.24}, "neighbours": {"Y": "10 Mg at 3.24 to 3.55 Å and 10 Ag (2 at 3.44, 4 at 3.68 and 4 at 3.72 Å)", "Mg1": "6 Ag (4 at 2.98 and 2 at 3.05 Å), 7 Mg (1 at 3.02, 2 at 3.29 and 4 at 3.48 Å) and 1 Y at 3.24 Å", "Mg2": "4 Ag at 2.92 Å, 9 Mg at 3.02 to 3.56 Å and 1 Y at 3.37 Å", "Mg3": "4 Ag at 2.79 Å, 6 Mg (2 at 2.94, 2 at 3.04 and 2 at 3.18 Å) and 2 Y at 3.55 Å [distorted icosahedron]", "Mg4": "5 Ag (2 at 2.79, 1 at 2.83 and 2 at 2.85 Å), 5 Mg at 2.94 to 3.29 Å and 2 Y at 3.43 Å [distorted icosahedron]", "Mg5": "5 Ag (2 at 2.87, 2 at 3.00 and 1 at 3.05 Å), 8 Mg at 3.02 to 3.56 Å and 1 Y at 3.37 Å", "Ag1": "6 Mg (2 at 2.83 and 4 at 3.05 Å), 4 Ag at 2.87 Å and 2 Y at 3.44 Å [distorted icosahedron]", "Ag2": "3 Ag (1 at 2.77, 1 at 2.82 and 1 at 2.87 Å), 7 Mg at 2.79 to 3.00 Å and 2 Y at 3.68 and 3.72 Å [icosahedron]"}, "lowest_mixture_of_other_formulas": [{"formula": "Mg2Ag", "space_group": "Fd-3m", "share_of_atoms": 0.462, "formation_energy_eV_per_atom": -0.16, "structure_is_from": "Alexandria"}, {"formula": "MgAg", "space_group": "Pm-3m", "share_of_atoms": 0.308, "formation_energy_eV_per_atom": -0.211, "structure_is_from": "the Materials Project"}, {"formula": "YMgAg", "space_group": "P-62m", "share_of_atoms": 0.231, "formation_energy_eV_per_atom": -0.284, "structure_is_from": "the Materials Project"}], "energy_above_that_mixture_meV_per_atom": 36}, "structure": {"cell": {"a": 5.59, "b": 9.759, "c": 9.629}, "sites": [["Y", "2a", 0, 0, 0], ["Mg", "2a", 0, 0, 0.3362], ["Mg", "2a", 0, 0, 0.6503], ["Mg", "2b", 0, 0.5, 0.2733], ["Mg", "4d", 0, 0.2962, 0.4988], ["Mg", "4d", 0, 0.3452, 0.9831], ["Ag", "2b", 0, 0.5, 0.7084], ["Ag", "8e", 0.2481, 0.2542, 0.2433]], "relaxed_in": "r²SCAN", "before_relaxation": {"source": "a calculated one from the Alexandria database", "space_group": "Imm2", "cell": {"a": 5.648, "b": 9.829, "c": 9.67}, "sites": [["Y", "2a", 0, 0, 0], ["Mg", "2a", 0, 0, 0.3367], ["Mg", "2a", 0, 0, 0.6522], ["Mg", "2b", 0, 0.5, 0.2776], ["Mg", "4d", 0, 0.2971, 0.503], ["Mg", "4d", 0, 0.3443, 0.9879], ["Ag", "2b", 0, 0.5, 0.712], ["Ag", "8e", 0.2484, 0.2555, 0.2482]]}}, "notes_on_the_results": {"notes": ["No lower state came from starting with parallel or opposed spins."]}, "run_times": {"relaxation_and_ground_state": ["The learned potential PET-MAD, first guess at the structure, which DFT may not use (13 atoms): 13 s on 4 vCPUs (Intel Xeon).", "r²SCAN single point, 4 runs (13 atoms): from 20 s (144 k-points, light settings) to 32 s (32 k-points, spin-polarised) on 4 vCPUs (AMD EPYC), summing to 95 s.", "r²SCAN single point, 7 runs: from 11 s (13 atoms, 144 k-points, spin-polarised, light settings) to 52 s (26 atoms, 80 k-points, spin-polarised, light settings) on 16 vCPUs, summing to 2.8 min.", "r²SCAN relaxation (13 atoms, 160 k-points, 4 steps): 14 s on 16 vCPUs (AMD EPYC).", "r²SCAN single point with band energies (13 atoms, 160 k-points, bands at 136 k-points): 22 s on 16 vCPUs (AMD EPYC).", "Together these used 62 vCPU-minutes."]}}